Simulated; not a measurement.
{"formula": "Rh2O3", "space_group": "Pbcn", "property": "orbital make-up of the electronic states", "method": {"name": "r²SCAN, with Löwdin's projections of the states", "program": "our DFT code", "known_error": "In our tests on 61 crystals, our DFT code and VASP agreed within 0.05 eV on a centre and 1 point on a share nine times in ten, but another choice of orbitals often changes a share by 10 to 60% of itself, and typically moves a centre by 0.1 eV, or by 0.3 for an early metal's d and 0.7 for a metal's p."}, "notes": ["Our DFT code projects the states on free atoms' orbitals, made orthogonal by Löwdin's method, and our own script averages over energy, so counts and shares are approximate.", "A shell's centre is the mean energy of the middle 80% of its filled states, over all its element's atoms, and its marks are the means around their 10% and 90% points. Its count includes its share of the bonds, so a formally empty shell has one too.", "What a shell has below the lowest energy that is counted, as in the 2s bands of N, O and F, is left out, so its count can be short.", "Energies are from the valence-band top, and states are counted down to −12 eV. A shell may have gaps between its marks, so its centre is a mean and needn't be a level. Weight in a distant band can pull a mark far out, and the centre too.", "The shares of the highest filled and the lowest empty state are means over any states that are degenerate with them. Those within 0.3 eV can differ, since a flatter band nearby can outweigh that state.", "The rest of the states lies in shells that aren't named, such as most elements' outer s, or in no orbital, as between the atoms. Most metals' empty p shells aren't projected on, so their neighbours' counts and shares take in part of that weight.", "The remaining notes are on the crystal's structure and ground state.", "The measured crystal that matches it was made under high pressure, and may be only metastable at normal pressure."], "caution": "The crystal's structure or ground state is in some doubt; see the notes after the results.", "structure": {"cell": {"a": 7.265, "b": 5.182, "c": 5.389}, "sites": [["Rh", "8d", 0.1063, 0.2497, 0.0308], ["O", "4c", 0, 0.5511, 0.25], ["O", "8d", 0.1512, 0.1063, 0.3871]], "relaxed_in": "r²SCAN", "starting_structure": "a measured one from the Crystallography Open Database"}, "values": {"filled_shells": {"Rh 4d": {"electrons_per_atom": 7.3, "centre_eV": -2.55, "lower_mark_eV": -6.9, "upper_mark_eV": -0.5}, "O 2p": {"electrons_per_atom": 4.8, "centre_eV": -5.24, "lower_mark_eV": -7.4, "upper_mark_eV": -1.8}}, "shares_within_0.3_eV_of_the_valence_band_top_percent": {"Rh 4d": 71, "O 2p": 27, "the rest": 2}, "shares_within_0.3_eV_of_the_conduction_band_bottom_percent": {"Rh 4d": 71, "O 2p": 15, "the rest": 14}, "shares_of_the_highest_filled_state_percent": {"Rh 4d": 69, "O 2p": 29, "the rest": 2}, "shares_of_the_lowest_empty_state_percent": {"Rh 4d": 75, "O 2p": 8, "the rest": 17}}, "ground_state": {"method": "r²SCAN", "program": "our DFT code", "energy_above_hull_meV_per_atom": 0, "magnetic_order": "none"}, "notes_on_the_results": {"notes": ["The remaining notes are on the crystal's structure and ground state.", "In our tests on compounds of Rh, Ir, Pd, Pt or Au with oxygen or a halogen, so narrow a gap in r²SCAN was typically 45 to 65% narrower than HSE06's, which may itself be too wide."]}, "run_times": {"this_property": ["Our DFT code, r²SCAN single point with density of states (20 atoms, 144 k-points, 968-point k-mesh for the density of states): 18 s on 16 vCPUs (AMD EPYC)."]}}